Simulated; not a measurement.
{"formula": "Cs2AgCeBr6", "space_group": "Fm-3m", "property": "orbital make-up of the electronic states", "method": {"name": "r²SCAN+U (U = 1 eV on Ce), with Löwdin's projections of the states", "program": "dft", "known_error": "We haven't tested it with a U on an f shell, and without a U another choice of orbitals often changes a share by 10 to 60% of itself, and typically moves a centre by 0.1 eV, or by 0.3 for an early metal's d and 0.7 for a metal's p."}, "notes": ["The DFT code projects the states on free atoms' orbitals, made orthogonal by Löwdin's method, and our own script averages over energy, so counts and shares are approximate.", "A shell's centre is the mean energy of the middle 80% of its filled states, over all its element's atoms, and its marks are the means around their 10% and 90% points. Its count includes its share of the bonds, so a formally empty shell has one too.", "Energies are from the valence-band top, and states are counted down to −12 eV, or −17 for Cs 5p, Ce 5d and Br 4p. A shell may have gaps between its marks, so its centre is a mean and needn't be a level. Weight in a distant band can pull a mark far out, and the centre too.", "The U lowers the filled states of the shell that it acts on and raises the empty ones, so these figures depend on its size.", "The shares of the highest filled and the lowest empty state are means over any states that are degenerate with them. Those within 0.3 eV can differ, since a flatter band nearby can outweigh that state.", "The rest of the states lies in shells that aren't named, such as most elements' outer s, or in no orbital, as between the atoms. Most metals' empty p shells aren't projected on, so their neighbours' counts and shares take in part of that weight.", "The empty d shell of Cs isn't projected on, so the other atoms' shares take in part of that weight.", "The d shell of Ce is wide enough to take in part of the neighbours' states, so its weight in the filled states can be too high.", "These states are calculated without spin–orbit coupling, which would split Br 4p, Ce 4f and Cs 5p.", "The remaining notes are on the crystal's structure and ground state.", "In our tests on UO₂, CeO₂ and CeF₃, the gap in r²SCAN+U was about 1 to 3 eV too narrow (against the measured gaps in Chen and Kaltsoyannis, J. Phys. Chem. C 126, 11426, 2022; Lukens et al., Chemical Science, 2023; and Itoh et al., Journal of Luminescence, 2009).", "r²SCAN+U can choose the wrong magnetic order, or give one to a crystal that really has none."], "caution": "The crystal's structure or ground state is in some doubt; see the notes after the results.", "structure": {"cell": {"a": 11.468}, "sites": [["Cs", "8c", 0.25, 0.25, 0.25], ["Ag", "4a", 0, 0, 0], ["Ce", "4b", 0.5, 0.5, 0.5], ["Br", "24e", 0.2477, 0, 0]], "relaxed_in": "r²SCAN+U (U = 1 eV on Ce)", "starting_structure": "a calculated one from the Materials Project"}, "values": {"filled_shells": {"Cs 5p": {"electrons_per_atom": 6.0, "centre_eV": -8.13, "lower_mark_eV": -8.2, "upper_mark_eV": -8.1}, "Ag 4d": {"electrons_per_atom": 9.9, "centre_eV": -2.59, "lower_mark_eV": -3.9, "upper_mark_eV": -1.1}, "Ce 5d": {"electrons_per_atom": 1.7, "centre_eV": null, "lower_mark_eV": null, "upper_mark_eV": -1.8}, "Ce 4f": {"electrons_per_atom": 1.2, "centre_eV": -0.15, "lower_mark_eV": -1.8, "upper_mark_eV": 0.0}, "Br 4p": {"electrons_per_atom": 5.5, "centre_eV": -2.48, "lower_mark_eV": -3.7, "upper_mark_eV": -1.6}}, "shares_within_0.3_eV_of_the_valence_band_top_percent": {"Ce 4f": 100}, "shares_within_0.3_eV_of_the_conduction_band_bottom_percent": {"Ce 4f": 95, "Br 4p": 3, "the rest": 2}, "shares_of_the_highest_filled_state_percent": {"Ce 4f": 100}, "shares_of_the_lowest_empty_state_percent": {"Ce 4f": 95, "Br 4p": 1, "the rest": 4}, "other_spins_edge_below_the_valence_band_top_eV": 0.73, "other_spins_edge_above_the_conduction_band_bottom_eV": 0.89, "top_and_bottom_have_opposite_spins": false}, "ground_state": {"method": "r²SCAN+U", "program": "dft", "energy_above_hull_meV_per_atom": 6, "magnetic_order": "ferromagnetic", "kind_of_order_is_decided_in_this_method": false}, "notes_on_the_results": {"notes": ["Part of Ce 5d lies far down, among the s bands, which pull its lower mark down to −14.5 eV, and can pull its centre too, which comes out at −4.16 eV, so neither is given as a value.", "The highest energy at which Cs 5p holds most of the states is −8.09 eV, and the next band begins 3.60 eV above that.", "The remaining notes are on the crystal's structure and ground state.", "The magnetic order is undecided, since the lowest states are too close to rank with confidence. The spins lie 8.1 Å or more apart and hardly couple, so they would be paramagnetic at all but the lowest temperatures.", "The electrons with a U may settle in several states, and this is the lowest that a search found in this cell."]}, "run_times": {"this_property": ["r²SCAN+U single point with density of states (10 atoms, 4×4×4 k-mesh, 9×9×9 k-mesh for the density of states, spin-polarised): 39 s on 16 vCPUs (AMD EPYC)."]}}